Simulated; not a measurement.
{"formula": "Ca5La", "space_group": "Amm2", "property": "plasma frequency and Fermi velocity", "method": {"name": "r²SCAN", "program": "The DFT code and BoltzTraP2 26.3.1", "known_error": "In our tests on 28 metals, its plasma frequencies missed the measured ones by 13% in the median and were mostly too high, most of all in the magnets Fe and FeSn, at 1.7 and 2.6 times the measured."}, "notes": ["BoltzTraP2 interpolated the bands from 1008 irreducible k-points. The sums over the Fermi surface are at 300 K, without spin–orbit coupling. The plasma frequency is Drude's, unscreened. All electrons are taken to have one mean free path λ, which isn't calculated. Correlations that make electrons heavier are left out.", "These are the figures of the magnetic order that is given, and can change much with that order.", "The remaining notes are on the crystal's structure and ground state.", "r²SCAN can give a metal moments that are too large, or that the real one lacks, and can choose the wrong order."], "caution": "The crystal's structure or ground state is in some doubt; see the notes after the results.", "values": {"plasma_frequency_eV": 1.51, "rms_fermi_velocity_1e5_m_per_s": 2.25, "resistivity_times_mean_free_path_1e-16_ohm_m2": 53.0, "lowest_plasma_frequency_eV": 1.14, "highest_plasma_frequency_eV": 1.94, "resistivity_times_mean_free_path_along_best_axis_1e-16_ohm_m2": 33.8, "resistivity_times_mean_free_path_along_worst_axis_1e-16_ohm_m2": 86.5, "spin_polarisation_of_current_percent": 6}, "structure": {"cell": {"a": 6.39, "b": 3.874, "c": 20.517}, "sites": [["Ca", "2a", 0, 0, 0], ["Ca", "2a", 0, 0, 0.3313], ["Ca", "2a", 0, 0, 0.6649], ["Ca", "2b", 0.5, 0, 0.4423], ["Ca", "2b", 0.5, 0, 0.7736], ["La", "2b", 0.5, 0, 0.1095]], "relaxed_in": "r²SCAN", "starting_structure": "a calculated one from the Alexandria database"}, "ground_state": {"method": "r²SCAN", "program": "dft", "energy_above_hull_meV_per_atom": 22, "magnetic_order": "ferromagnetic"}, "notes_on_the_results": {"notes": ["The plasma frequency is 1.94 eV along a, 1.32 along b and 1.14 along c, with a root mean square of 1.51.", "The resistivity times λ is 33.8 × 10⁻¹⁶ Ω m² along a, 65.0 along b and 86.5 along c, with a harmonic mean of 53.0.", "The mean plasma frequency is 1.10 eV for the majority spin and 1.03 eV for the minority spin, which add in squares. In these sums the two spins have 0.44 and 0.28 states per eV and atom, with root-mean-square velocities of 2.10 and 2.46 × 10⁵ m/s. With one relaxation time, the current's spin polarisation is 6%, in favour of the majority spin.", "The remaining notes are on the crystal's structure and ground state.", "Another structure of this formula, one from Alexandria in space group P-6m2, lies 17 meV per atom below the crystal."]}, "run_times": {"this_property": ["r²SCAN single point with band energies, 7 runs (6 atoms, 360 k-points, spin-polarised): from 27 s (bands at 320 k-points) to 1.7 min (bands at 1,008 k-points) on 16 vCPUs, summing to 6.3 min.", "BoltzTraP2, band interpolation and Boltzmann transport, 4 runs (6 atoms, 13 bands): from 3 s (68 irreducible k-points) to 7 s (1,008 irreducible k-points) on 4 vCPUs (AMD EPYC), summing to 16 s.", "Together these used 1.7 vCPU-hours."]}}